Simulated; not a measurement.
{"material": "AgMg(110) on Sn-ended Ti₂SnC(0001) (211 MAX structure)", "family": "metal films on conducting carbides and nitrides", "design": {"metal": "AgMg(110)", "substrate": "Ti2SnC(0001):Sn"}, "interface": "AgMg(110) on Sn-ended Ti₂SnC(0001) (211 MAX structure)", "metal_structure": "caesium chloride", "model": "A clean film on a clean face, at 0 K. It is strained to a common cell with at least six of its atoms to a layer, and never to a smaller one or a multiple of that, even where the two lattices match, so it usually meets the face at many different sites. The work of adhesion is the work to part them, or twice the metal's surface energy if that is less. The contact angle follows from it by the Young–Dupré equation.", "method": "r²SCAN+rVV10 with PAW at 450 eV, in the DFT code. The learned potential PET-MAD searched for the face's reconstruction and the film's placing, and DFT relaxed the lowest that it found, with the ceramic's lower half held and the film's outer layers rigid. There is no dipole correction. Each material's crystal and surface energy, and an insulator's band edges, were calculated once beforehand, and aren't among this design's timed runs.", "check_against_measurements": {"summary": "The work of adhesion was compared with published wetting, mostly read at second hand (Samsonov 1980, Xiao 1996, Nicholas 1998, Frage 2002, and others). Nearly all is of liquid drops, whose works were divided by 0.78, the median ratio of the liquids' measured tensions to the calculated surface energies. Only six pairs on these crystals were scored, too few for a verdict. Changes between Ag, Cu, Co and Ni on TiN were 0.89 J/m² off, against 1.68 for predicting none. The one change of substrate was 2.7 J/m² off, against a single doubtful angle for Co on ZrN, so the least change is supported only for a change of metal. On TiN and TiC, Ag, Cu, Co and Sn came out 0.5 to 1.2 J/m² too high. Pairs that reacted in the laboratory or were disputed were left out, though some are allowed here, such as Co on TiC. The angle was not scored, and the height is unchecked. Those six are all on the rock salt structure. Two that were found later, Cu on Mo₂C and Ag on Ti₂SnC, were missed by 0.1 and 0.2 J/m². The second was calculated to wet fully, so its value is just twice silver's surface energy. The other structures are unchecked, as are films of Sb, Bi and compounds.", "properties": {"work of adhesion": {"bar": "missed, with an error in a change of 1.30 J/m² where at most 0.45 was allowed, on 4 independent changes where 8 were needed", "least_change_taken_as_resolved": "1.5 J/m²"}}}, "warnings": ["This face's ending names its highest atoms, or an ionic crystal's highest cation, which needn't make up its whole outer plane.", "The film is perfectly ordered, and none of its elements is let gather at a face. Its contact angle is only formal."], "work_of_adhesion_J_per_m2": 1.9, "work_to_part_J_per_m2": 1.9, "work_to_part_before_sides_relax_J_per_m2": 2.02, "work_to_part_by_PET_MAD_J_per_m2": 1.54, "given_back_as_sides_relax_J_per_m2": {"film": 0.03, "ceramic": 0.09}, "contact_angle_degrees": 42, "metal_surface_energy_J_per_m2": 1.09, "ceramic_surface_energy_mean_of_both_faces_J_per_m2": 2.21, "first_layer_above_highest_ceramic_atom_angstrom": 2.47, "first_layer_to_nearest_ceramic_atom": {"Ag–Ti": {"least_angstrom": 4.88, "mean_angstrom": 5.01, "film_atoms": 6, "film_atoms_near_the_least": 6, "near_means_within_angstrom": 0.35}, "Ag–C": {"least_angstrom": 6.06, "mean_angstrom": 6.11, "film_atoms": 6, "film_atoms_near_the_least": 6, "near_means_within_angstrom": 0.35}, "Ag–Sn": {"least_angstrom": 2.9, "mean_angstrom": 2.94, "film_atoms": 6, "film_atoms_near_the_least": 6, "near_means_within_angstrom": 0.35}, "Mg–Ti": {"least_angstrom": 4.88, "mean_angstrom": 4.98, "film_atoms": 6, "film_atoms_near_the_least": 6, "near_means_within_angstrom": 0.35}, "Mg–C": {"least_angstrom": 6.0, "mean_angstrom": 6.07, "film_atoms": 6, "film_atoms_near_the_least": 6, "near_means_within_angstrom": 0.35}, "Mg–Sn": {"least_angstrom": 2.92, "mean_angstrom": 2.95, "film_atoms": 6, "film_atoms_near_the_least": 6, "near_means_within_angstrom": 0.35}}, "in_the_top_angstrom_of_a_cell_of_the_bare_face": "1 Sn", "area_angstrom2": 94.9, "film_principal_strains": [0.0504, -0.015], "angle_as_laid_between_film_shortest_in_plane_bond_and_face_shortest_repeat_degrees": 0.0, "k_mesh": [3, 2, 1], "crystals": ["Ti₂SnC is indexed in P63/mmc, with a = 3.156 Å, c = 13.692 Å, as DFT relaxed it. It started from the Materials Project's entry mp-3871, which PET-MAD relaxed first.", "AgMg is indexed in Pm-3m, with a = 3.288 Å, as DFT relaxed it. It started from the Crystallography Open Database's entry 1509456, which PET-MAD relaxed first."], "structure_relaxed_by_PET_MAD": {"cell_angstrom": [[-1.578, 8.2, 0.0], [-11.046, -2.733, 0.0], [0.0, 0.0, 31.827]], "elements": ["Ti", "Ti", "Ti", "Ti", "Ti", "Ti", "Ti", "Ti", "Ti", "Ti", "Ti", "C", "C", "C", "C", "C", "C", "C", "C", "C", "C", "C", "Ti", "Ti", "Ti", "Ti", "Ti", "Ti", "Ti", "Ti", "Ti", "Ti", "Ti", "Sn", "Sn", "Sn", "Sn", "Sn", "Sn", "Sn", "Sn", "Sn", "Sn", "Sn", "Ti", "Ti", "Ti", "Ti", "Ti", "Ti", "Ti", "Ti", "Ti", "Ti", "Ti", "C", "C", "C", "C", "C", "C", "C", "C", "C", "C", "C", "Ti", "Ti", "Ti", "Ti", "Ti", "Ti", "Ti", "Ti", "Ti", "Ti", "Ti", "Sn", "Sn", "Sn", "Sn", "Sn", "Sn", "Sn", "Sn", "Sn", "Sn", "Sn", "Mg", "Mg", "Mg", "Mg", "Mg", "Mg", "Ag", "Ag", "Ag", "Ag", "Ag", "Ag", "Mg", "Mg", "Mg", "Mg", "Mg", "Mg", "Ag", "Ag", "Ag", "Ag", "Ag", "Ag", "Mg", "Mg", "Mg", "Mg", "Mg", "Mg", "Ag", "Ag", "Ag", "Ag", "Ag", "Ag", "Mg", "Mg", "Mg", "Mg", "Mg", "Mg", "Ag", "Ag", "Ag", "Ag", "Ag", "Ag"], "positions_angstrom": [[-9.468, 1.822, 5.5], [-11.046, 4.556, 5.5], [-6.312, 1.822, 5.5], [-7.89, 4.556, 5.5], [-7.89, -0.911, 5.5], [-3.156, 1.822, 5.5], [-4.734, 4.556, 5.5], [-4.734, -0.911, 5.5], [-11.046, -0.911, 5.5], [-1.578, 4.556, 5.5], [-3.156, 7.289, 5.5], [-9.468, 0.0, 6.545], [-11.046, 2.733, 6.545], [-6.312, 0.0, 6.545], [-7.89, 2.733, 6.545], [-9.468, 5.467, 6.545], [-3.156, 0.0, 6.545], [-4.734, 2.733, 6.545], [-6.312, 5.467, 6.545], [-11.046, -2.733, 6.545], [-1.578, 2.733, 6.545], [-3.156, 5.467, 6.545], [-7.89, 0.912, 7.696], [-9.468, 3.645, 7.696], [-4.734, 0.912, 7.696], [-6.312, 3.645, 7.696], [-7.89, 6.378, 7.696], [-1.578, 0.912, 7.696], [-3.156, 3.645, 7.696], [-4.734, 6.378, 7.696], [-9.468, -1.822, 7.696], [-11.046, 0.912, 7.696], [-1.578, 6.378, 7.696], [-9.468, 1.822, 10.012], [-11.046, 4.556, 10.012], [-6.312, 1.822, 10.012], [-7.89, 4.556, 10.012], [-7.89, -0.911, 10.012], [-3.156, 1.822, 10.012], [-4.734, 4.556, 10.012], [-4.734, -0.911, 10.012], [-11.046, -0.911, 10.012], [-1.578, 4.556, 10.012], [-3.156, 7.289, 10.012], [-7.888, 0.915, 12.34], [-9.47, 3.643, 12.34], [-4.733, 0.918, 12.355], [-6.307, 3.649, 12.35], [-7.887, 6.381, 12.343], [-1.584, 0.914, 12.352], [-3.161, 3.646, 12.36], [-4.733, 6.382, 12.355], [-9.473, -1.824, 12.337], [-11.054, 0.91, 12.345], [-1.587, 6.374, 12.349], [-9.47, -0.0, 13.456], [-11.053, 2.729, 13.466], [-6.314, 0.004, 13.467], [-7.888, 2.736, 13.462], [-9.472, 5.465, 13.457], [-3.156, 0.006, 13.483], [-4.737, 2.736, 13.487], [-6.309, 5.472, 13.474], [-0.004, -0.002, 13.466], [-1.583, 2.733, 13.481], [-3.161, 5.465, 13.485], [-9.466, 1.821, 14.578], [-11.049, 4.552, 14.57], [-6.321, 1.824, 14.592], [-7.892, 4.56, 14.58], [-7.897, -0.911, 14.57], [-3.157, 1.826, 14.606], [-4.74, 4.558, 14.604], [-4.739, -0.902, 14.592], [-11.039, -0.913, 14.583], [-1.58, 4.554, 14.596], [-3.154, 7.29, 14.596], [-7.944, 0.858, 16.924], [-9.465, 3.666, 16.9], [-4.735, 0.925, 17.025], [-6.377, 3.616, 16.954], [-7.904, 6.392, 16.932], [-1.544, 0.947, 16.957], [-3.171, 3.657, 17.074], [-4.772, 6.394, 16.959], [-9.501, -1.872, 16.927], [-11.014, 0.942, 16.937], [-1.611, 6.365, 17.003], [-8.178, 9.738, 19.449], [-13.711, 8.268, 19.469], [-9.489, 6.533, 19.451], [-17.856, 10.155, 19.454], [-14.988, 5.107, 19.461], [-12.366, 11.48, 19.462], [-10.933, 8.986, 19.5], [-16.474, 7.614, 19.568], [-12.204, 5.811, 19.538], [-9.621, 12.226, 19.471], [-17.786, 4.445, 19.484], [-15.086, 10.836, 19.578], [-10.258, 10.607, 21.747], [-15.779, 9.222, 21.773], [-11.583, 7.405, 21.766], [-7.36, 5.592, 21.746], [-17.113, 6.018, 21.763], [-12.876, 4.226, 21.776], [-8.827, 8.099, 21.687], [-14.35, 6.708, 21.681], [-10.113, 4.909, 21.683], [-18.542, 8.548, 21.68], [-15.64, 3.528, 21.675], [-13.016, 9.906, 21.678], [-8.151, 9.683, 24.003], [-13.674, 8.316, 24.003], [-9.466, 6.494, 24.003], [-17.882, 10.138, 24.003], [-14.989, 5.128, 24.003], [-12.359, 11.505, 24.003], [-10.912, 9.0, 24.003], [-16.436, 7.633, 24.003], [-12.227, 5.811, 24.003], [-9.597, 12.188, 24.003], [-17.751, 4.444, 24.003], [-15.12, 10.822, 24.003], [-10.255, 10.594, 26.328], [-15.778, 9.228, 26.328], [-11.57, 7.405, 26.328], [-7.362, 5.583, 26.328], [-17.093, 6.039, 26.328], [-12.885, 4.216, 26.328], [-8.808, 8.089, 26.328], [-14.332, 6.722, 26.328], [-10.123, 4.9, 26.328], [-18.54, 8.544, 26.328], [-15.646, 3.533, 26.328], [-13.016, 9.911, 26.328]]}, "structure_relaxed_by_DFT": {"cell_angstrom": [[-1.578, 8.2, 0.0], [-11.046, -2.733, 0.0], [0.0, 0.0, 31.827]], "elements": ["Ti", "Ti", "Ti", "Ti", "Ti", "Ti", "Ti", "Ti", "Ti", "Ti", "Ti", "C", "C", "C", "C", "C", "C", "C", "C", "C", "C", "C", "Ti", "Ti", "Ti", "Ti", "Ti", "Ti", "Ti", "Ti", "Ti", "Ti", "Ti", "Sn", "Sn", "Sn", "Sn", "Sn", "Sn", "Sn", "Sn", "Sn", "Sn", "Sn", "Ti", "Ti", "Ti", "Ti", "Ti", "Ti", "Ti", "Ti", "Ti", "Ti", "Ti", "C", "C", "C", "C", "C", "C", "C", "C", "C", "C", "C", "Ti", "Ti", "Ti", "Ti", "Ti", "Ti", "Ti", "Ti", "Ti", "Ti", "Ti", "Sn", "Sn", "Sn", "Sn", "Sn", "Sn", "Sn", "Sn", "Sn", "Sn", "Sn", "Mg", "Mg", "Mg", "Mg", "Mg", "Mg", "Ag", "Ag", "Ag", "Ag", "Ag", "Ag", "Mg", "Mg", "Mg", "Mg", "Mg", "Mg", "Ag", "Ag", "Ag", "Ag", "Ag", "Ag", "Mg", "Mg", "Mg", "Mg", "Mg", "Mg", "Ag", "Ag", "Ag", "Ag", "Ag", "Ag", "Mg", "Mg", "Mg", "Mg", "Mg", "Mg", "Ag", "Ag", "Ag", "Ag", "Ag", "Ag"], "positions_angstrom": [[-9.468, 1.822, 5.5], [-11.046, 4.556, 5.5], [-6.312, 1.822, 5.5], [-7.89, 4.556, 5.5], [-7.89, -0.911, 5.5], [-3.156, 1.822, 5.5], [-4.734, 4.556, 5.5], [-4.734, -0.911, 5.5], [-11.046, -0.911, 5.5], [-1.578, 4.556, 5.5], [-3.156, 7.289, 5.5], [-9.468, 0.0, 6.545], [-11.046, 2.733, 6.545], [-6.312, 0.0, 6.545], [-7.89, 2.733, 6.545], [-9.468, 5.467, 6.545], [-3.156, 0.0, 6.545], [-4.734, 2.733, 6.545], [-6.312, 5.467, 6.545], [-11.046, -2.733, 6.545], [-1.578, 2.733, 6.545], [-3.156, 5.467, 6.545], [-7.89, 0.912, 7.696], [-9.468, 3.645, 7.696], [-4.734, 0.912, 7.696], [-6.312, 3.645, 7.696], [-7.89, 6.378, 7.696], [-1.578, 0.912, 7.696], [-3.156, 3.645, 7.696], [-4.734, 6.378, 7.696], [-9.468, -1.822, 7.696], [-11.046, 0.912, 7.696], [-1.578, 6.378, 7.696], [-9.468, 1.822, 10.012], [-11.046, 4.556, 10.012], [-6.312, 1.822, 10.012], [-7.89, 4.556, 10.012], [-7.89, -0.911, 10.012], [-3.156, 1.822, 10.012], [-4.734, 4.556, 10.012], [-4.734, -0.911, 10.012], [-11.046, -0.911, 10.012], [-1.578, 4.556, 10.012], [-3.156, 7.289, 10.012], [-7.886, 0.916, 12.313], [-9.467, 3.645, 12.314], [-4.729, 0.917, 12.327], [-6.306, 3.652, 12.324], [-7.884, 6.382, 12.319], [-1.581, 0.911, 12.327], [-3.157, 3.644, 12.329], [-4.732, 6.382, 12.33], [-9.469, -1.824, 12.312], [-11.05, 0.909, 12.318], [-1.582, 6.373, 12.32], [-9.466, 0.001, 13.43], [-11.046, 2.731, 13.439], [-6.309, 0.008, 13.441], [-7.886, 2.74, 13.437], [-9.467, 5.47, 13.434], [-3.151, 0.004, 13.459], [-4.731, 2.738, 13.456], [-6.306, 5.475, 13.451], [0.002, -0.003, 13.441], [-1.576, 2.731, 13.453], [-3.155, 5.466, 13.456], [-9.461, 1.825, 14.538], [-11.042, 4.554, 14.538], [-6.314, 1.831, 14.552], [-7.89, 4.566, 14.545], [-7.891, -0.904, 14.534], [-3.152, 1.825, 14.57], [-4.731, 4.561, 14.567], [-4.735, -0.9, 14.561], [-11.03, -0.915, 14.546], [-1.57, 4.551, 14.556], [-3.142, 7.287, 14.561], [-7.937, 0.89, 16.853], [-9.469, 3.658, 16.852], [-4.744, 0.934, 16.935], [-6.364, 3.645, 16.878], [-7.91, 6.4, 16.867], [-1.543, 0.931, 16.899], [-3.156, 3.648, 16.973], [-4.744, 6.403, 16.906], [-9.487, -1.854, 16.874], [-11.017, 0.922, 16.866], [-1.579, 6.353, 16.925], [-8.177, 9.701, 19.414], [-13.703, 8.289, 19.434], [-9.474, 6.486, 19.435], [-17.891, 10.166, 19.412], [-14.985, 5.131, 19.442], [-12.388, 11.481, 19.44], [-10.927, 8.97, 19.443], [-16.482, 7.65, 19.497], [-12.192, 5.833, 19.494], [-9.647, 12.144, 19.423], [-17.791, 4.469, 19.416], [-15.112, 10.826, 19.518], [-10.27, 10.588, 21.716], [-15.789, 9.224, 21.724], [-11.574, 7.412, 21.727], [-7.369, 5.585, 21.693], [-17.103, 6.03, 21.709], [-12.886, 4.226, 21.724], [-8.818, 8.089, 21.67], [-14.34, 6.729, 21.652], [-10.126, 4.894, 21.668], [-18.551, 8.546, 21.646], [-15.646, 3.528, 21.643], [-13.03, 9.906, 21.655], [-8.156, 9.684, 23.955], [-13.679, 8.317, 23.955], [-9.471, 6.495, 23.955], [-17.887, 10.139, 23.955], [-14.994, 5.128, 23.955], [-12.364, 11.506, 23.955], [-10.917, 9.0, 23.955], [-16.44, 7.634, 23.955], [-12.232, 5.812, 23.955], [-9.602, 12.189, 23.955], [-17.756, 4.445, 23.955], [-15.125, 10.823, 23.955], [-10.26, 10.595, 26.28], [-15.783, 9.228, 26.28], [-11.575, 7.406, 26.28], [-7.367, 5.584, 26.28], [-17.098, 6.039, 26.28], [-12.89, 4.217, 26.28], [-8.813, 8.089, 26.28], [-14.336, 6.723, 26.28], [-10.128, 4.9, 26.28], [-18.544, 8.545, 26.28], [-15.651, 3.534, 26.28], [-13.021, 9.912, 26.28]]}, "run_times": ["search of a film's placings with PET-MAD (136 atoms): 44 s on 16 vCPUs (AMD EPYC).", "r²SCAN+rVV10 relaxation of a slab, 5 runs (48 to 136 atoms): 36 to 240 s each on 16 vCPUs (AMD EPYC, Intel Xeon)."]}